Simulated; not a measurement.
{"formula": "Ba2MnZrTe5", "space_group": "Cmc2_1", "property": "band gap and magnetic moments under pressure", "method": {"name": "r²SCAN+rVV10, from cells of slightly less and more volume with the shape and atoms relaxed, at 0 K", "program": "dft", "known_error": "In our tests of r²SCAN on nine mostly stiff crystals without moments, the gap's dE/d ln V was on average 1.0 eV from the measured one and its dE/dP 7 meV per GPa, though a soft crystal's error per GPa can be many times that, and those tests say nothing of a magnet's slopes."}, "notes": ["The remaining notes are on the crystal's structure and ground state.", "The ground state's band edges weren't searched for again with spin–orbit coupling, so its gap with that may be too wide. The ground state's two gaps alone don't show whether spin–orbit coupling has inverted the bands.", "Without a U, the gap in r²SCAN+rVV10 of a compound with moments on an open d shell can be several times too narrow.", "With spin–orbit coupling a gap in r²SCAN+rVV10 is usually too narrow, unless the bands are inverted, so it needn't be nearer the real one than the gap without.", "r²SCAN+rVV10 can choose the wrong magnetic order, or give one to a crystal that really has none."], "caution": "Some of these results are doubtful; see the notes after them.", "values": {"gap_slope_with_pressure_meV_per_GPa": -61.0, "gap_slope_with_log_volume_eV": 1.97, "least_direct_gap_slope_with_log_volume_eV": 1.52, "log_moment_slope_with_log_volume": 0.1, "hydrostatic_bulk_modulus_GPa": 32.3}, "structure": {"cell": {"a": 4.458, "b": 19.893, "c": 13.896}, "sites": [["Ba", "4a", 0, 0.1243, 0], ["Ba", "4a", 0, 0.1151, 0.3728], ["Mn", "4a", 0, 0.4334, 0.1228], ["Zr", "4a", 0, 0.2033, 0.704], ["Te", "4a", 0, 0.057, 0.7318], ["Te", "4a", 0, 0.3024, 0.0565], ["Te", "4a", 0, 0.2897, 0.3422], ["Te", "4a", 0, 0.3475, 0.6891], ["Te", "4a", 0, 0.4998, 0.9579]], "relaxed_in": "r²SCAN+rVV10", "starting_structure": "a calculated one from the Alexandria database"}, "ground_state": {"method": "r²SCAN+rVV10", "program": "dft", "energy_above_hull_meV_per_atom": 32, "band_gap_eV": 0.38, "band_gap_with_spin_orbit_eV": 0.21, "magnetic_order": "antiferromagnetic"}, "notes_on_the_results": {"notes": ["With 1% less and more volume (steps of 0.01 in ln V), and the shape and atoms relaxed, in the same magnetic order, the pressure changes by +0.33 and −0.32 GPa, which is a bulk modulus of 32.3 GPa. Each 1% of volume changes a by 0.18%, b by 0.49% and c by 0.33%.", "The r²SCAN+rVV10 gap changes by −20 meV when squeezed and by +19 meV when stretched, so dE/d ln V is 1.97 eV and dE/dP is −61.0 meV per GPa.", "The least direct gap changes by −16 meV when squeezed and by +15 meV when stretched, so its dE/d ln V is 1.52 eV and its dE/dP is −47.2 meV per GPa.", "The integral of the spin density's size, which is 0.55 μB per atom, changes by −0.10% when squeezed and by +0.09% when stretched, so d ln m/d ln V is 0.10.", "Spin–orbit coupling may invert the bands, and these values, which leave it out, could then be far off.", "The remaining notes are on the crystal's structure and ground state.", "The crystal's relaxation moved far from the starting structure."]}, "run_times": {"this_property": ["r²SCAN+rVV10 relaxation in a fixed cell, 7 runs (36 atoms, 40 k-points, spin-polarised): from 1.9 min (1 step) to 19 min (6 steps) on 16 vCPUs, summing to 47 min.", "r²SCAN+rVV10 single point with band energies, 3 runs (36 atoms, 40 k-points, bands at 27 k-points, spin-polarised): 2.1 to 3.2 min each on 16 vCPUs (AMD EPYC), summing to 7.5 min.", "Together these used 14 vCPU-hours."]}}